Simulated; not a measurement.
{"formula": "Mg2Pb", "space_group": "Fm-3m", "property": "relaxed structure and ground state", "method": {"name": "r²SCANh", "program": "dft", "in_general": "The crystal is relaxed with density functional theory in a plane-wave PAW code, using r²SCANh, a hybrid of r²SCAN with a tenth of exact exchange, with spin. DFT starts from a learned potential's guess (PET-MAD or PET-OMat) where that lies near the starting structure, and from the starting structure too where the guess goes far. A few collinear magnetic orders are tried wherever a moment survives, and the relaxation keeps the starting symmetry unless such an order lowers it. All this is at 0 K, for perfectly ordered crystals, without zero-point energy, spin–orbit coupling, a Hubbard U or long-range dispersion forces. Here r²SCAN relaxes each crystal first and searches its magnetic orders. r²SCANh then relaxes it again on a coarser k-mesh, and its energy is corrected to the usual mesh by the change that r²SCAN shows between the two. That leaves an error of about 2 meV per atom in an insulator, and up to 20 in a metal. Where both functionals give a crystal no moments and a gap of over 0.15 eV, and r²SCAN shows that the coarser mesh displaces its structure, that is corrected in the same way.", "caveats": ["Spin–orbit coupling, which is left out, may narrow or close this gap. In our tests on 186 insulators with lead, pooled over methods from PBE and r²SCAN to hybrids and G₀W₀, it took 0.3 eV off the gap in the median, and up to 1.4."]}, "structure": {"cell": {"a": 6.809}, "sites": [["Mg", "8c", 0.25, 0.25, 0.25], ["Pb", "4a", 0, 0, 0]], "relaxed_in": "r²SCANh", "starting_structure": "a measured one from the Crystallography Open Database", "before_relaxation": {"space_group": "Fm-3m", "cell": {"a": 6.815}, "sites": [["Mg", "8c", 0.25, 0.25, 0.25], ["Pb", "4a", 0, 0, 0]]}}, "values": {"volume_Å3_per_atom": 26.31, "density_g_per_cm3": 5.38, "formation_energy_eV_per_atom": -0.211, "band_gap_eV": 0.57, "least_direct_gap_eV": 1.03, "magnetic_order": "none"}, "measured": ["Measured at an unlisted temperature: a = 6.815 Å (Fässler and Kronseder, Zeitschrift für Kristallographie - New Crystal Structures 214, 438, 1999; COD 8101623). The relaxed volume is 0.3% smaller."], "notes_on_the_results": {"notes": ["Relaxed Mg₂Pb: space group Fm-3m, 3 atoms in the primitive cell, 26.31 Å³ per atom, 5.38 g/cm³", "Neighbours: Mg has 4 Pb at 2.95 Å and 6 Mg at 3.40 Å. Pb has 8 Mg at 2.95 Å [cube].", "Formation energy: −0.211 eV per atom, from hcp Mg (space group P6_3/mmc) and fcc Pb (space group Fm-3m).", "Magnetism: no moments.", "r²SCAN had relaxed the crystal to 26.53 Å³ per atom.", "Band gap (r²SCANh): 0.57 eV, indirect, from Γ to X. The least direct gap is 1.03 eV, at Γ. Spin–orbit coupling, which is left out, may narrow or close this gap. In our tests on 186 insulators with lead, pooled over methods from PBE and r²SCAN to hybrids and G₀W₀, it took 0.3 eV off the gap in the median, and up to 1.4. On this structure r²SCAN's gap is 0.26 eV, and its least direct gap is 0.71 eV."]}, "run_times": {"this_calculation": ["r²SCAN single point, 6 runs (3 atoms): from 1 s (8×8×8 k-mesh) to 9 s (5×5×5 k-mesh, spin-polarised) on 4 vCPUs (Intel Xeon), summing to 27 s.", "r²SCAN relaxation (3 atoms, 6×6×6 k-mesh, 3 steps): 11 s on 4 vCPUs (Intel Xeon).", "r²SCANh relaxation (3 atoms, 5×5×5 k-mesh, 3 steps): 15 s on 16 vCPUs (Intel Xeon).", "r²SCAN single point with band energies, 4 runs (3 atoms, 7×7×7 k-mesh): from 2 s (bands at 11 k-points) to 8 s (bands at 32 k-points) on 4 vCPUs (Intel Xeon), summing to 22 s.", "r²SCANh single point (3 atoms, 6×6×6 k-mesh): 6 s on 16 vCPUs (Intel Xeon).", "r²SCANh single point with band energies (3 atoms, 6×6×6 k-mesh, bands at 3 k-points): 75 s on 16 vCPUs (Intel Xeon).", "Together these used 30 vCPU-minutes."]}}